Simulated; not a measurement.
{"formula": "FeGe", "space_group": "P2_13", "property": "shifts of the vibrations at Γ with pressure", "method": {"name": "harmonic modes at Γ, from force constants by displacements in r²SCAN, in cells with 2% less and more volume, with the shape and atoms relaxed, in the same magnetic order", "program": "The DFT code, with our own scripts for the modes and their slopes", "known_error": "In our only test on a metal, Sb, the slope was nearly twice the measured one, while in 14 insulators without moments, half of 62 measured slopes, all under 10 cm⁻¹ per GPa, were met within 0.4."}, "notes": ["A Grüneisen parameter is −d ln ν/d ln V, and a slope is that times the frequency over the bulk modulus, both at zero pressure and 0 K.", "In our tests, two codes' Grüneisen parameters differed by up to 0.15 for lines above 170 cm⁻¹, and mostly by up to 0.4 for those from 90 to 150, and none under 90 was compared. For a line near 90 cm⁻¹ that pressure softens fast, they were −5.9 and −4.4.", "The magnetic order lowers the symmetry, and so splits some lines. Their means are given.", "The k-points can move a metal's low modes far: in our tests a denser mesh raised one by half in one metal, and made a large imaginary one real in another.", "The remaining notes are on the crystal's structure and ground state.", "A real form can lie above another if it is made at high pressure or temperature. DFT can also misrank two forms, as r²SCAN puts rutile above anatase, and hcp Co above bcc.", "r²SCAN puts the magnetic metals Cr, Fe and Co too low in energy beside many of their compounds, so one that has been made can seem unstable, most of all where that element is among its competing phases.", "r²SCAN can give a metal moments that are too large, or that the real one lacks, and can choose the wrong order."], "caution": "Some of these results are doubtful; see the notes after them.", "structure": {"cell": {"a": 4.723}, "sites": [["Fe", "4a", 0.1146, 0.1146, 0.1146], ["Ge", "4a", 0.4074, 0.4074, 0.4074]], "relaxed_in": "r²SCAN", "starting_structure": "a measured one from the Crystallography Open Database"}, "values": {"highest_mode_slope_cm-1_per_GPa": 4.9, "highest_mode_gruneisen_parameter": 1.84, "least_gruneisen_parameter_of_modes_from_50_cm-1": 1.56, "modes": [{"frequency_cm-1": 124, "symmetry": "E", "allowed_in": "Raman", "gruneisen_parameter": 1.7, "slope_cm-1_per_GPa": 1.9, "kinetic_energy_and_motion": "Ge 77%, Fe 23%"}, {"frequency_cm-1": 132, "symmetry": "T", "allowed_in": "Raman and infrared", "gruneisen_parameter": 1.9, "slope_cm-1_per_GPa": 2.4, "kinetic_energy_and_motion": "Ge 62%, Fe 38%"}, {"frequency_cm-1": 167, "symmetry": "T", "allowed_in": "Raman and infrared", "gruneisen_parameter": 1.6, "slope_cm-1_per_GPa": 2.6, "kinetic_energy_and_motion": "Ge 68%, Fe 32%"}, {"frequency_cm-1": 171, "symmetry": "A", "allowed_in": "Raman", "gruneisen_parameter": 1.77, "slope_cm-1_per_GPa": 2.9, "kinetic_energy_and_motion": "Fe 78%, Ge 22%; stretches Fe–Ge"}, {"frequency_cm-1": 211, "symmetry": "T", "allowed_in": "Raman and infrared", "gruneisen_parameter": 2.2, "slope_cm-1_per_GPa": 4.4, "kinetic_energy_and_motion": "Fe 70%, Ge 30%; stretches Fe–Ge"}, {"frequency_cm-1": 219, "symmetry": "A", "allowed_in": "Raman", "gruneisen_parameter": 1.56, "slope_cm-1_per_GPa": 3.2, "kinetic_energy_and_motion": "Ge 78%, Fe 22%"}, {"frequency_cm-1": 223, "symmetry": "E", "allowed_in": "Raman", "gruneisen_parameter": 1.98, "slope_cm-1_per_GPa": 4.2, "kinetic_energy_and_motion": "Fe 77%, Ge 23%; stretches Fe–Ge"}, {"frequency_cm-1": 231, "symmetry": "T", "allowed_in": "Raman and infrared", "gruneisen_parameter": 2.14, "slope_cm-1_per_GPa": 4.7, "kinetic_energy_and_motion": "Fe 72%, Ge 28%; stretches Fe–Ge"}, {"frequency_cm-1": 281, "symmetry": "T", "allowed_in": "Raman and infrared", "gruneisen_parameter": 1.84, "slope_cm-1_per_GPa": 4.9, "kinetic_energy_and_motion": "Ge 56%, Fe 44%; stretches Fe–Ge"}], "bulk_modulus_GPa": 106}, "measured": ["Measured: bulk modulus 135 GPa (cubic B20, 230 K, high-pressure synchrotron powder diffraction).", "Measured: bulk modulus 147 GPa (cubic B20, 82 K, high-pressure synchrotron powder diffraction).", "Measured: bulk modulus 130 GPa (cubic B20, 295 K, high-pressure synchrotron powder diffraction)."], "ground_state": {"method": "r²SCAN", "program": "dft", "energy_above_hull_meV_per_atom": 164, "magnetic_order": "antiferromagnetic"}, "notes_on_the_results": {"notes": ["If it's really a metal, free electrons largely hide the infrared lines.", "A separate calculation of its harmonic spectrum, by frozen waves, found no imaginary mode at its own wavevectors.", "The remaining notes are on the crystal's structure and ground state.", "Another structure of this formula, one from the Materials Project in space group P6/mmm, lies 105 meV per atom below the crystal.", "In its magnetic order, a distortion strains the crystal by up to 1.7% and shifts atoms by up to 0.09 Å, which is averaged out in the structure that is given."]}, "run_times": {"this_property": ["r²SCAN relaxation in a fixed cell, 8 runs (8 atoms, 896 k-points, spin-polarised): from 40 s (1 step) to 1.9 min (4 steps) on 16 vCPUs (AMD EPYC), summing to 9.9 min.", "r²SCAN finite-difference Γ-point phonons with their ground state, 3 runs (8 atoms, 896 k-points, spin-polarised): 32 to 40 min each on 16 vCPUs (AMD EPYC), summing to 1.7 h.", "Together these used 30 vCPU-hours."]}}